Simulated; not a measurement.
{"formula": "Tl4SnS3", "space_group": "P4/ncc", "property": "orbital make-up of the electronic states", "method": {"name": "r²SCAN+rVV10, with Löwdin's projections of the states", "program": "our DFT code", "known_error": "In our tests on 61 crystals, our DFT code and VASP agreed within 0.05 eV on a centre and 1 point on a share nine times in ten, but another choice of orbitals often changes a share by 10 to 60% of itself, and typically moves a centre by 0.1 eV, or by 0.3 for an early metal's d and 0.7 for a metal's p."}, "notes": ["Our DFT code projects the states on free atoms' orbitals, made orthogonal by Löwdin's method, and our own script averages over energy, so counts and shares are approximate.", "A shell's centre is the mean energy of the middle 80% of its filled states, over all its element's atoms, and its marks are the means around their 10% and 90% points. Its count includes its share of the bonds, so a formally empty shell has one too.", "Energies are from the valence-band top, and states are counted down to −17 eV. A shell may have gaps between its marks, so its centre is a mean and needn't be a level. Weight in a distant band can pull a mark far out, and the centre too.", "The shares of the highest filled and the lowest empty state are means over any states that are degenerate with them. Those within 0.3 eV can differ, since a flatter band nearby can outweigh that state.", "The rest of the states lies in shells that aren't named, such as most elements' outer s, or in no orbital, as between the atoms.", "These states are calculated without spin–orbit coupling, which would split Sn 5p and Tl 6p.", "The remaining notes are on the crystal's structure and ground state.", "Without spin–orbit coupling, a narrow gap in r²SCAN+rVV10 of a compound of Sb, Te, Hg or Tl can be too wide as well as too narrow.", "With spin–orbit coupling a gap in r²SCAN+rVV10 is usually too narrow, so it needn't be nearer the real one than the gap without."], "caution": "The crystal's structure or ground state is in some doubt; see the notes after the results.", "structure": {"origin_choice": 2, "cell": {"a": 7.972, "c": 13.669}, "sites": [["Tl", "16g", 0.0948, 0.6019, 0.1019], ["Sn", "4c", 0.25, 0.25, 0.24], ["S", "4c", 0.25, 0.25, 0.4234], ["S", "8f", 0.0826, 0.9174, 0.25]], "relaxed_in": "r²SCAN+rVV10", "starting_structure": "a calculated one from the Materials Project"}, "values": {"filled_shells": {"Tl 6s": {"electrons_per_atom": 1.7, "centre_eV": -5.07, "lower_mark_eV": -7.2, "upper_mark_eV": -1.4}, "Tl 6p": {"electrons_per_atom": 1.1, "centre_eV": null, "lower_mark_eV": null, "upper_mark_eV": -1.5}, "Sn 5s": {"electrons_per_atom": 1.7, "centre_eV": -5.83, "lower_mark_eV": -9.6, "upper_mark_eV": -1.2}, "Sn 5p": {"electrons_per_atom": 1.7, "centre_eV": null, "lower_mark_eV": null, "upper_mark_eV": -1.3}, "S 3p": {"electrons_per_atom": 4.6, "centre_eV": -2.62, "lower_mark_eV": -6.1, "upper_mark_eV": -1.1}}, "shares_within_0.3_eV_of_the_valence_band_top_percent": {"S 3p": 59, "Sn 5s": 20, "Sn 5p": 12, "Tl 6s": 3, "Tl 6p": 3, "the rest": 2}, "shares_within_0.3_eV_of_the_conduction_band_bottom_percent": {"Tl 6p": 73, "Tl 6s": 7, "S 3p": 6, "Sn 5p": 2, "the rest": 12}, "shares_of_the_highest_filled_state_percent": {"S 3p": 57, "Sn 5s": 23, "Sn 5p": 15, "Tl 6p": 2, "the rest": 2}, "shares_of_the_lowest_empty_state_percent": {"Tl 6p": 80, "Tl 6s": 6, "S 3p": 1, "the rest": 13}}, "ground_state": {"method": "r²SCAN+rVV10", "program": "our DFT code", "energy_above_hull_meV_per_atom": 28, "magnetic_order": "none"}, "notes_on_the_results": {"notes": ["Part of Tl 6p lies far down, among the s bands, which pull its lower mark down to −12.8 eV, and can pull its centre too, which comes out at −4.76 eV, so neither is given as a value.", "Part of Sn 5p lies far down, among the s bands, which pull its lower mark down to −12.7 eV, and can pull its centre too, which comes out at −4.45 eV, so neither is given as a value.", "The remaining notes are on the crystal's structure and ground state.", "The ground state's band edges weren't searched for again with spin–orbit coupling, so its gap with that may be too wide."]}, "run_times": {"this_property": ["Our DFT code, r²SCAN+rVV10 single point with density of states (32 atoms, 48 k-points, 196-point k-mesh for the density of states): 64 s on 16 vCPUs (AMD EPYC)."]}}